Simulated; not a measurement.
{"material": "PdGa₅ on BAs(001)", "family": "metallic compounds on III–V and II–VI semiconductors", "design": {"semiconductor": "BAs", "face": "(001)", "contact": "PdGa5"}, "name": "PdGa₅ on BAs(001)", "semiconductor": "BAs", "semiconductor_face": "(001)", "contact": "PdGa5", "contact_structure": "relaxed from COD 1522867", "contact_space_group": "I4/mcm", "spin": "none, so any magnetic order is left out", "terminating_element": null, "segregated_element": null, "method": "Periodic cells of alternating semiconductor and contact, each with two interfaces and its own orientation of the contact, which takes the strain. The learned potential PET-MAD chose each cell's endings and arrangement. Our DFT code then relaxed all but the semiconductor's middle in r²SCAN (PAW, 480 eV). A barrier joins r²SCAN's Fermi level to the bulk's HSE06 band edges through the electrostatic potential in that middle, with spin–orbit coupling in the valence edge. It and the interface energy are means of the cell's two interfaces. The interface energy is against the bulk semiconductor and the strained contact, whose strain energy is the learned potential's, at the chemical potentials given, which are in the middle of any range that is left free, and against the pure element for any added atoms. That with no reservoir has each cell at the potentials that favour it least, of those that the two crystals allow. A relaxation has settled once its forces are under 0.12 eV/Å and the next step promises under 0.03 eV, or once they are under 0.35 eV/Å and two steps have gained under 0.03 eV.", "check_against_measurements": {"summary": "This method failed its comparison with measurements on such contacts. Against 47 published barriers of cleanly laid contacts on III–V crystals, nearly all pure metals and two on an antimony-covered face, it was 0.30 eV off (root mean square), and 0.19 eV too low on average. The difference between two contacts on one crystal was 0.22 eV off, which is worse than the 0.17 eV of predicting none, though the difference between two semiconductors under one metal did beat that. These compounds, the ordered alloys and interface energies are unchecked. So these values are this method's, and aren't known to be a real contact's.", "properties": {}}, "notes": ["arsenic's chemical potential is against its layers as r²SCAN relaxed them, which lie much further apart than in grey arsenic", "every interface is clean and at 0 K; the search lets the outer 3 to 4 Å of each crystal mix, which for a reactive metal can take up most or all of the contact, as that may be only 11 Å thick", "the search is short and can miss the lowest arrangement, and the barriers have no image lowering or band bending", "the k-mesh is shifted to leave out the zone's centre, so states at a band's very edge aren't sampled; a negative barrier means that the Fermi level lies in the band, and its size is rough", "VASP supplied the band edges' small steps from the k-mesh to the true extrema, and the spin–orbit shift"], "caution": "Some of these results are doubtful; see the notes after them.", "electron_barrier_eV": 1.39, "hole_barrier_eV": 0.37, "hse06_band_gap_eV": 1.76, "interface_energy_J_per_m2": 0.36, "interface_energy_with_no_reservoir_J_per_m2": 0.63, "values_are": "means over the cells", "cells_without_a_result": 0, "barrier_standard_error_eV": 0.08, "barrier_standard_error_is": "from the 0.14 eV by which such a contact's cells usually scatter", "chemical_potentials_against_the_elements_eV": {"B": -0.1, "As": -0.1, "Pd": -0.66, "Ga": -0.13}, "cells": [{"contact_face": "(110)", "contact_strains_percent": [5.2, -3.4], "area_angstrom2": 45.8, "formula": "As44B40Ga36Pd8", "electron_barrier_eV": 1.41, "hole_barrier_eV": 0.36, "interface_energy_J_per_m2": 0.39, "k_mesh": [4, 4, 1], "largest_force_eV_per_angstrom": 0.047, "relaxation_settled": true, "thickest_mixed_layer_angstrom": 0.0, "contact_atoms": 44, "contact_atoms_over_3.6_angstrom_from_the_semiconductors": 36, "structure_from_the_learned_potential": {"lattice_angstrom": [[6.769, 0.0, 0.0], [0.0, 6.769, 0.0], [3.393, -0.011, 44.039]], "species": ["Ga", "Ga", "Ga", "Ga", "Ga", "Ga", "Pd", "Pd", "Ga", "Ga", "Ga", "Ga", "As", "As", "As", "As", "B", "B", "B", "B", "As", "As", "As", "As", "B", "B", "B", "B", "As", "As", "As", "As", "B", "B", "B", "B", "As", "As", "As", "As", "B", "B", "B", "B", "As", "As", "As", "As", "B", "B", "B", "B", "As", "As", "As", "As", "B", "B", "B", "B", "As", "As", "As", "As", "B", "B", "B", "B", "As", "As", "As", "As", "B", "B", "B", "B", "As", "As", "As", "As", "B", "B", "B", "B", "As", "As", "As", "As", "B", "B", "B", "B", "As", "As", "As", "As", "Ga", "Ga", "Ga", "Ga", "Pd", "Pd", "Ga", "Ga", "Ga", "Ga", "Ga", "Ga", "Ga", "Ga", "Ga", "Pd", "Pd", "Ga", "Ga", "Ga", "Ga", "Ga", "Ga", "Ga", "Ga", "Ga", "Ga", "Pd", "Pd", "Ga", "Ga", "Ga"], "cartesian_positions_angstrom": [[6.75, 3.627, -16.826], [0.032, 6.533, -16.822], [1.953, 1.675, -16.822], [4.822, 1.709, -16.823], [4.304, 5.982, -15.438], [2.478, 4.172, -15.435], [6.772, 5.077, -14.756], [3.387, 1.693, -14.724], [1.549, 0.143, -13.902], [5.223, 3.243, -13.899], [5.579, 0.545, -13.622], [1.193, 2.842, -13.622], [1.703, 6.326, -11.363], [5.073, 3.836, -11.364], [1.676, 3.808, -11.321], [5.097, 6.353, -11.319], [3.386, 6.68, -10.184], [3.386, 3.479, -10.185], [6.758, 3.491, -10.161], [0.015, 6.667, -10.161], [3.386, 1.696, -9.089], [6.771, 1.695, -9.081], [3.386, 5.079, -8.872], [6.771, 5.079, -8.852], [1.694, 1.699, -7.848], [5.076, 1.691, -7.849], [1.696, 5.077, -7.704], [5.075, 5.08, -7.704], [1.694, 0.031, -6.581], [5.077, 3.358, -6.582], [1.698, 3.36, -6.578], [5.074, 0.029, -6.58], [3.387, 3.366, -5.381], [3.384, 6.79, -5.382], [0.001, 3.367, -5.385], [-0.0, 6.789, -5.385], [3.385, 5.078, -4.197], [3.385, 1.694, -4.176], [0.001, 5.079, -4.198], [0.001, 1.694, -4.178], [5.077, 1.692, -2.992], [5.077, 5.077, -2.992], [1.692, 1.692, -2.992], [1.692, 5.077, -2.992], [5.077, 3.384, -1.795], [5.077, 6.769, -1.795], [1.692, 3.384, -1.795], [1.692, 6.769, -1.795], [0.0, 6.769, -0.598], [0.0, 3.384, -0.598], [3.384, 6.769, -0.598], [3.384, 3.384, -0.598], [0.0, 1.692, 0.598], [0.0, 5.077, 0.598], [3.384, 1.692, 0.598], [3.384, 5.077, 0.598], [1.692, 5.077, 1.795], [1.692, 1.692, 1.795], [5.077, 5.077, 1.795], [5.077, 1.692, 1.795], [1.692, 6.769, 2.992], [1.692, 3.384, 2.992], [5.077, 6.769, 2.992], [5.077, 3.384, 2.992], [3.384, 3.382, 4.18], [3.384, 6.768, 4.18], [-0.001, 3.382, 4.196], [-0.001, 6.767, 4.196], [3.384, 5.076, 5.368], [3.384, 1.691, 5.371], [-0.0, 5.075, 5.398], [-0.0, 1.691, 5.4], [1.712, 5.072, 6.577], [5.055, 5.075, 6.578], [5.056, 1.691, 6.582], [1.711, 1.689, 6.582], [1.72, 6.762, 7.773], [5.048, 3.386, 7.775], [1.722, 3.383, 7.776], [5.046, 6.766, 7.776], [6.767, 3.385, 8.899], [6.769, 6.763, 8.898], [3.386, 3.382, 9.045], [3.379, 6.765, 9.044], [6.767, 1.689, 10.047], [6.766, 5.075, 10.068], [3.383, 1.69, 10.276], [3.382, 5.075, 10.283], [5.178, 1.674, 11.356], [1.586, 1.704, 11.357], [5.165, 5.074, 11.38], [1.598, 5.072, 11.382], [5.491, 3.362, 12.514], [1.27, 0.017, 12.515], [5.519, 6.759, 12.559], [1.242, 3.389, 12.562], [4.534, 2.878, 14.813], [2.232, 0.487, 14.816], [4.93, 0.143, 15.095], [1.834, 3.234, 15.096], [3.389, 5.068, 15.922], [6.774, 1.682, 15.955], [5.865, 4.149, 16.631], [0.91, 5.973, 16.636], [3.411, 6.502, 18.021], [3.38, 3.632, 18.022], [1.458, 1.703, 18.024], [5.323, 1.653, 18.024], [0.991, 6.047, 19.377], [5.801, 4.082, 19.376], [1.682, 3.391, 20.188], [0.002, 1.686, 20.408], [3.388, 5.07, 20.406], [5.123, 6.719, 20.189], [4.343, 2.629, 21.254], [2.442, 0.73, 21.258], [6.754, 0.23, 22.621], [1.937, 5.038, 22.619], [4.842, 5.093, 22.619], [0.036, 3.14, 22.621], [4.348, 2.633, 23.979], [2.445, 0.733, 23.981], [5.123, 6.722, 25.042], [3.388, 5.073, 24.837], [0.004, 1.688, 24.84], [1.692, 3.384, 25.036], [0.997, 6.043, 25.858], [5.8, 4.085, 25.862]]}, "structure_relaxed_in_r2scan": {"lattice_angstrom": [[6.769, 0.0, 0.0], [0.0, 6.769, 0.0], [3.385, -0.003, 44.716]], "species": ["Ga", "Ga", "Ga", "Ga", "Ga", "Ga", "Pd", "Pd", "Ga", "Ga", "Ga", "Ga", "As", "As", "As", "As", "B", "B", "B", "B", "As", "As", "As", "As", "B", "B", "B", "B", "As", "As", "As", "As", "B", "B", "B", "B", "As", "As", "As", "As", "B", "B", "B", "B", "As", "As", "As", "As", "B", "B", "B", "B", "As", "As", "As", "As", "B", "B", "B", "B", "As", "As", "As", "As", "B", "B", "B", "B", "As", "As", "As", "As", "B", "B", "B", "B", "As", "As", "As", "As", "B", "B", "B", "B", "As", "As", "As", "As", "B", "B", "B", "B", "As", "As", "As", "As", "Ga", "Ga", "Ga", "Ga", "Pd", "Pd", "Ga", "Ga", "Ga", "Ga", "Ga", "Ga", "Ga", "Ga", "Ga", "Pd", "Pd", "Ga", "Ga", "Ga", "Ga", "Ga", "Ga", "Ga", "Ga", "Ga", "Ga", "Pd", "Pd", "Ga", "Ga", "Ga"], "cartesian_positions_angstrom": [[6.716, 3.667, -16.937], [0.058, 6.488, -16.95], [1.993, 1.654, -16.956], [4.766, 1.727, -16.945], [4.285, 5.969, -15.335], [2.497, 4.177, -15.33], [6.77, 5.076, -14.844], [3.384, 1.692, -14.804], [1.567, 0.121, -13.924], [5.203, 3.263, -13.922], [5.67, 0.613, -13.671], [1.096, 2.772, -13.671], [1.703, 6.326, -11.388], [5.066, 3.829, -11.386], [1.666, 3.776, -11.365], [5.103, 6.378, -11.366], [3.388, 6.68, -10.21], [3.381, 3.474, -10.209], [6.755, 3.488, -10.185], [0.014, 6.665, -10.186], [3.384, 1.692, -9.1], [6.77, 1.692, -9.094], [3.384, 5.077, -8.901], [6.769, 5.077, -8.879], [1.694, 1.697, -7.862], [5.076, 1.687, -7.863], [1.696, 5.076, -7.723], [5.073, 5.077, -7.723], [1.693, 0.028, -6.595], [5.077, 3.356, -6.595], [1.696, 3.36, -6.591], [5.073, 0.025, -6.592], [3.387, 3.363, -5.391], [3.383, 6.79, -5.392], [0.0, 3.365, -5.394], [-0.001, 6.789, -5.394], [3.384, 5.077, -4.204], [3.385, 1.692, -4.181], [0.0, 5.077, -4.204], [0.0, 1.692, -4.183], [5.077, 1.692, -2.992], [5.077, 5.077, -2.992], [1.692, 1.692, -2.992], [1.692, 5.077, -2.992], [5.077, 3.384, -1.795], [5.077, 6.769, -1.795], [1.692, 3.384, -1.795], [1.692, 6.769, -1.795], [0.0, 6.769, -0.598], [0.0, 3.384, -0.598], [3.384, 6.769, -0.598], [3.384, 3.384, -0.598], [0.0, 1.692, 0.598], [0.0, 5.077, 0.598], [3.384, 1.692, 0.598], [3.384, 5.077, 0.598], [1.692, 5.077, 1.795], [1.692, 1.692, 1.795], [5.077, 5.077, 1.795], [5.077, 1.692, 1.795], [1.692, 6.769, 2.992], [1.692, 3.384, 2.992], [5.077, 6.769, 2.992], [5.077, 3.384, 2.992], [3.384, 3.384, 4.182], [3.385, 6.77, 4.182], [-0.0, 3.384, 4.2], [0.0, 6.769, 4.2], [3.384, 5.077, 5.373], [3.384, 1.692, 5.376], [0.0, 5.077, 5.406], [0.0, 1.692, 5.408], [1.716, 5.074, 6.588], [5.053, 5.079, 6.587], [5.054, 1.692, 6.592], [1.715, 1.692, 6.593], [1.717, 6.764, 7.79], [5.051, 3.389, 7.788], [1.721, 3.385, 7.794], [5.047, 6.768, 7.792], [6.768, 3.388, 8.92], [6.768, 6.765, 8.92], [3.39, 3.385, 9.06], [3.379, 6.768, 9.06], [6.769, 1.692, 10.077], [6.769, 5.076, 10.097], [3.384, 1.692, 10.292], [3.384, 5.076, 10.297], [5.18, 1.677, 11.383], [1.588, 1.706, 11.385], [5.166, 5.072, 11.406], [1.602, 5.081, 11.408], [5.468, 3.357, 12.564], [1.302, 0.026, 12.566], [5.523, 6.757, 12.585], [1.245, 3.396, 12.585], [4.461, 2.788, 14.864], [2.308, 0.598, 14.865], [4.96, 0.121, 15.115], [1.812, 3.262, 15.113], [3.387, 5.077, 15.983], [6.77, 1.69, 16.024], [5.879, 4.177, 16.522], [0.903, 5.964, 16.524], [3.436, 6.467, 18.131], [3.344, 3.694, 18.12], [1.412, 1.752, 18.111], [5.358, 1.623, 18.126], [1.02, 6.063, 19.533], [5.786, 4.05, 19.535], [1.841, 3.234, 20.371], [-0.049, 1.743, 20.68], [3.332, 5.125, 20.673], [5.137, 6.707, 20.325], [4.347, 2.647, 21.546], [2.423, 0.731, 21.544], [6.68, 0.288, 22.934], [1.931, 5.006, 22.929], [4.786, 5.165, 22.93], [0.068, 3.143, 22.934], [4.336, 2.648, 24.316], [2.431, 0.736, 24.314], [5.118, 6.726, 25.566], [3.338, 5.119, 25.175], [-0.043, 1.737, 25.184], [1.827, 3.249, 25.53], [1.026, 6.07, 26.304], [5.771, 4.054, 26.303]]}}, {"contact_face": "(001)", "contact_strains_percent": [5.2, 5.2], "area_angstrom2": 45.8, "formula": "As40B36Ga24Pd8", "electron_barrier_eV": 1.28, "hole_barrier_eV": 0.48, "interface_energy_J_per_m2": 0.2, "k_mesh": [4, 4, 1], "largest_force_eV_per_angstrom": 0.114, "relaxation_settled": true, "thickest_mixed_layer_angstrom": 0.0, "contact_atoms": 32, "contact_atoms_over_3.6_angstrom_from_the_semiconductors": 23, "structure_from_the_learned_potential": {"lattice_angstrom": [[6.769, 0.0, 0.0], [0.0, 6.769, 0.0], [-1.843, -2.408, 36.199]], "species": ["Ga", "Pd", "Ga", "Ga", "Ga", "Pd", "Pd", "Ga", "Ga", "As", "As", "As", "As", "B", "B", "B", "B", "As", "As", "As", "As", "B", "B", "B", "B", "As", "As", "As", "As", "B", "B", "B", "B", "As", "As", "As", "As", "B", "B", "B", "B", "As", "As", "As", "As", "B", "B", "B", "B", "As", "As", "As", "As", "B", "B", "B", "B", "As", "As", "As", "As", "B", "B", "B", "B", "As", "As", "As", "As", "B", "B", "B", "B", "As", "As", "As", "As", "B", "B", "B", "B", "As", "As", "As", "As", "Ga", "Ga", "Pd", "Pd", "Ga", "Ga", "Ga", "Ga", "Pd", "Ga", "Ga", "Ga", "Ga", "Ga", "Ga", "Pd", "Pd", "Ga", "Ga", "Ga", "Ga", "Ga", "Ga"], "cartesian_positions_angstrom": [[2.949, 0.288, -15.249], [3.903, 2.626, -15.191], [6.035, 4.661, -15.181], [0.783, 1.538, -14.957], [3.609, 4.861, -14.037], [5.28, 0.116, -13.884], [1.349, 3.706, -13.807], [1.06, 6.166, -13.525], [5.664, 2.638, -13.399], [1.672, 3.003, -11.405], [5.1, 6.39, -11.41], [1.671, 0.418, -11.327], [5.106, 3.783, -11.276], [3.388, 6.761, -10.222], [3.374, 3.371, -10.205], [6.767, 0.01, -10.166], [0.026, 3.39, -10.14], [3.328, 5.074, -8.996], [3.438, 1.684, -8.993], [0.071, 5.089, -8.957], [6.707, 1.694, -8.955], [5.076, 5.078, -7.815], [1.695, 1.688, -7.807], [5.066, 1.697, -7.74], [1.705, 5.086, -7.736], [5.073, 6.762, -6.582], [1.698, 3.378, -6.582], [5.071, 3.398, -6.581], [1.7, 0.012, -6.574], [3.384, 3.387, -5.38], [3.387, 6.771, -5.377], [-0.001, 3.385, -5.388], [-0.001, 6.77, -5.386], [3.383, 5.079, -4.185], [3.388, 1.695, -4.186], [0.003, 5.078, -4.19], [-0.002, 1.694, -4.19], [5.077, 1.692, -2.992], [5.077, 5.077, -2.992], [1.692, 1.692, -2.992], [1.692, 5.077, -2.992], [5.077, 3.384, -1.795], [5.077, 6.769, -1.795], [1.692, 3.384, -1.795], [1.692, 6.769, -1.795], [0.0, 6.769, -0.598], [0.0, 3.384, -0.598], [3.384, 6.769, -0.598], [3.384, 3.384, -0.598], [0.0, 1.692, 0.598], [0.0, 5.077, 0.598], [3.384, 1.692, 0.598], [3.384, 5.077, 0.598], [1.692, 5.077, 1.795], [1.692, 1.692, 1.795], [5.077, 5.077, 1.795], [5.077, 1.692, 1.795], [1.692, 6.769, 2.992], [1.692, 3.384, 2.992], [5.077, 6.769, 2.992], [5.077, 3.384, 2.992], [3.399, 3.383, 4.187], [3.398, 6.768, 4.19], [-0.014, 3.382, 4.188], [-0.016, 6.769, 4.185], [3.409, 5.073, 5.387], [3.406, 1.694, 5.383], [-0.025, 5.078, 5.378], [-0.027, 1.689, 5.387], [1.693, 1.69, 6.515], [1.684, 5.075, 6.509], [5.068, 1.689, 6.65], [5.086, 5.073, 6.648], [1.701, -0.005, 7.672], [1.669, 3.387, 7.673], [5.085, -0.004, 7.886], [5.072, 3.383, 7.886], [0.111, 0.003, 8.965], [3.271, 3.394, 8.95], [0.078, 3.375, 9.006], [3.3, 6.739, 8.99], [0.37, 5.09, 10.124], [2.995, 1.693, 10.067], [0.443, 1.673, 10.213], [2.941, 5.047, 10.208], [5.749, 5.882, 12.147], [4.231, 2.138, 12.18], [6.64, 1.442, 12.635], [3.525, 4.683, 12.638], [1.145, 5.598, 13.595], [1.926, 2.783, 13.445], [3.527, 0.256, 13.723], [5.917, 3.731, 13.657], [1.443, 0.868, 15.057], [5.78, 1.359, 15.014], [3.602, 4.41, 15.059], [2.285, 2.538, 16.643], [5.767, 3.749, 16.495], [3.971, 0.289, 16.456], [0.945, 5.652, 16.484], [6.676, 1.442, 17.506], [3.359, 4.731, 17.493], [4.359, 2.403, 18.454], [0.929, 3.814, 18.521], [2.225, 0.367, 18.485], [5.716, 5.889, 18.441], [3.586, 5.168, 19.918], [6.851, 1.502, 19.974]]}, "structure_relaxed_in_r2scan": {"lattice_angstrom": [[6.769, 0.0, 0.0], [0.0, 6.769, 0.0], [-1.803, -2.352, 36.301]], "species": ["Ga", "Pd", "Ga", "Ga", "Ga", "Pd", "Pd", "Ga", "Ga", "As", "As", "As", "As", "B", "B", "B", "B", "As", "As", "As", "As", "B", "B", "B", "B", "As", "As", "As", "As", "B", "B", "B", "B", "As", "As", "As", "As", "B", "B", "B", "B", "As", "As", "As", "As", "B", "B", "B", "B", "As", "As", "As", "As", "B", "B", "B", "B", "As", "As", "As", "As", "B", "B", "B", "B", "As", "As", "As", "As", "B", "B", "B", "B", "As", "As", "As", "As", "B", "B", "B", "B", "As", "As", "As", "As", "Ga", "Ga", "Pd", "Pd", "Ga", "Ga", "Ga", "Ga", "Pd", "Ga", "Ga", "Ga", "Ga", "Ga", "Ga", "Pd", "Pd", "Ga", "Ga", "Ga", "Ga", "Ga", "Ga"], "cartesian_positions_angstrom": [[2.968, 0.319, -15.117], [3.917, 2.623, -15.282], [6.052, 4.709, -15.172], [0.746, 1.533, -14.981], [3.624, 4.83, -14.033], [5.274, 0.18, -13.874], [1.342, 3.703, -13.836], [1.018, 6.167, -13.545], [5.642, 2.702, -13.475], [1.676, 2.998, -11.421], [5.098, 6.408, -11.404], [1.671, 0.395, -11.334], [5.109, 3.765, -11.296], [3.397, 6.758, -10.223], [3.371, 3.367, -10.218], [6.766, 0.008, -10.17], [0.034, 3.384, -10.159], [3.33, 5.07, -9.002], [3.438, 1.683, -8.998], [0.067, 5.083, -8.968], [6.712, 1.694, -8.962], [5.077, 5.073, -7.824], [1.697, 1.687, -7.817], [5.07, 1.695, -7.744], [1.704, 5.082, -7.742], [5.073, 6.756, -6.589], [1.699, 3.373, -6.589], [5.071, 3.397, -6.586], [1.7, 0.012, -6.581], [3.385, 3.386, -5.384], [3.388, 6.769, -5.382], [0.001, 3.384, -5.392], [0.001, 6.768, -5.391], [3.381, 5.077, -4.188], [3.389, 1.693, -4.188], [0.004, 5.077, -4.192], [-0.004, 1.692, -4.192], [5.077, 1.692, -2.992], [5.077, 5.077, -2.992], [1.692, 1.692, -2.992], [1.692, 5.077, -2.992], [5.077, 3.384, -1.795], [5.077, 6.769, -1.795], [1.692, 3.384, -1.795], [1.692, 6.769, -1.795], [0.0, 6.769, -0.598], [0.0, 3.384, -0.598], [3.384, 6.769, -0.598], [3.384, 3.384, -0.598], [0.0, 1.692, 0.598], [0.0, 5.077, 0.598], [3.384, 1.692, 0.598], [3.384, 5.077, 0.598], [1.692, 5.077, 1.795], [1.692, 1.692, 1.795], [5.077, 5.077, 1.795], [5.077, 1.692, 1.795], [1.692, 6.769, 2.992], [1.692, 3.384, 2.992], [5.077, 6.769, 2.992], [5.077, 3.384, 2.992], [3.401, 3.383, 4.187], [3.4, 6.766, 4.19], [-0.014, 3.379, 4.188], [-0.015, 6.768, 4.186], [3.413, 5.071, 5.391], [3.408, 1.691, 5.384], [-0.017, 5.074, 5.378], [-0.021, 1.685, 5.39], [1.699, 1.684, 6.518], [1.69, 5.07, 6.514], [5.072, 1.684, 6.647], [5.095, 5.071, 6.645], [1.71, -0.012, 7.683], [1.678, 3.38, 7.681], [5.096, -0.01, 7.879], [5.08, 3.377, 7.874], [0.12, 0.001, 8.976], [3.286, 3.392, 8.95], [0.083, 3.359, 9.003], [3.318, 6.726, 8.988], [0.369, 5.077, 10.134], [3.026, 1.688, 10.072], [0.466, 1.674, 10.22], [2.947, 5.042, 10.204], [5.744, 5.898, 12.174], [4.191, 2.175, 12.24], [6.616, 1.448, 12.647], [3.525, 4.683, 12.644], [1.107, 5.623, 13.628], [1.848, 2.851, 13.385], [3.425, 0.264, 13.616], [5.922, 3.725, 13.653], [1.439, 0.934, 15.061], [5.75, 1.301, 15.025], [3.601, 4.301, 15.078], [2.204, 2.591, 16.717], [5.813, 3.731, 16.498], [3.837, 0.252, 16.336], [0.915, 5.709, 16.568], [6.61, 1.44, 17.539], [3.405, 4.752, 17.533], [4.325, 2.406, 18.554], [0.928, 3.88, 18.657], [2.292, 0.417, 18.51], [5.711, 5.914, 18.499], [3.603, 5.16, 19.987], [6.898, 1.56, 20.033]]}}, {"contact_face": "(100)", "contact_strains_percent": [5.2, 2.4], "area_angstrom2": 68.7, "formula": "As61B54Ga42Pd10", "electron_barrier_eV": 1.49, "hole_barrier_eV": 0.27, "interface_energy_J_per_m2": 0.49, "rough_electron_barriers_at_the_semiconductors_upper_and_lower_faces_from_the_field_in_its_middle_eV": [1.55, 1.43], "k_mesh": [4, 4, 1], "largest_force_eV_per_angstrom": 0.086, "relaxation_settled": true, "thickest_mixed_layer_angstrom": 1.0, "contact_atoms": 52, "contact_atoms_over_3.6_angstrom_from_the_semiconductors": 37, "structure_from_the_learned_potential": {"lattice_angstrom": [[6.769, 0.0, 0.0], [0.0, 10.154, 0.0], [1.674, 3.206, 38.318]], "species": ["Pd", "Pd", "Ga", "Ga", "Ga", "Ga", "Ga", "Pd", "Ga", "Ga", "Ga", "Ga", "Pd", "Ga", "Ga", "Ga", "As", "As", "As", "As", "As", "As", "B", "B", "B", "B", "B", "B", "As", "As", "As", "As", "As", "As", "B", "B", "B", "B", "B", "B", "As", "As", "As", "As", "As", "As", "B", "B", "B", "B", "B", "B", "As", "As", "As", "As", "As", "As", "B", "B", "B", "B", "B", "B", "As", "As", "As", "As", "As", "As", "B", "B", "B", "B", "B", "B", "As", "As", "As", "As", "As", "As", "B", "B", "B", "B", "B", "B", "As", "As", "As", "As", "As", "As", "B", "B", "B", "B", "B", "B", "As", "As", "As", "As", "As", "As", "B", "B", "B", "B", "B", "B", "As", "As", "As", "As", "As", "As", "B", "B", "B", "B", "B", "B", "As", "As", "As", "As", "As", "As", "Ga", "Ga", "Ga", "Pd", "Pd", "Ga", "As", "Ga", "Ga", "Ga", "Ga", "Ga", "Ga", "Ga", "Ga", "Pd", "Pd", "Ga", "Ga", "Ga", "Ga", "Ga", "Ga", "Ga", "Ga", "Ga", "Pd", "Ga", "Pd", "Ga", "Ga", "Ga", "Ga", "Ga", "Ga", "Ga", "Ga"], "cartesian_positions_angstrom": [[2.939, 2.689, -14.209], [2.861, 7.782, -14.168], [2.435, 0.194, -14.074], [3.689, 5.231, -13.81], [0.425, 8.902, -13.118], [0.481, 1.638, -12.966], [6.138, 4.7, -12.731], [5.26, 7.088, -12.583], [4.646, 1.773, -12.41], [1.634, 6.43, -12.341], [4.35, 9.393, -12.421], [1.886, 3.782, -12.081], [6.42, 3.017, -10.895], [3.538, 7.031, -10.722], [6.672, 7.035, -10.548], [3.812, 3.199, -10.501], [6.739, 4.964, -9.132], [3.439, 5.138, -9.015], [6.742, 1.364, -8.981], [3.388, 8.863, -8.94], [6.77, 8.898, -8.908], [3.37, 1.308, -8.883], [1.678, 5.056, -7.903], [5.116, 5.081, -7.826], [1.693, 8.569, -7.751], [1.66, 1.592, -7.756], [5.079, 8.571, -7.738], [5.08, 1.582, -7.727], [1.688, 6.768, -6.671], [1.687, 3.374, -6.653], [5.091, 6.784, -6.636], [5.086, 3.374, -6.627], [1.682, 0.009, -6.458], [5.076, 0.002, -6.444], [3.38, 0.0, -5.309], [3.383, 3.382, -5.426], [3.383, 6.771, -5.435], [-0.003, -0.005, -5.304], [0.005, 3.384, -5.415], [0.007, 6.778, -5.424], [3.383, 1.721, -4.175], [3.384, 5.079, -4.221], [3.381, 8.431, -4.176], [0.003, 1.717, -4.172], [0.002, 5.083, -4.216], [0.004, 8.435, -4.169], [5.077, 8.461, -2.992], [5.077, 1.692, -2.992], [5.077, 5.077, -2.992], [1.692, 8.461, -2.992], [1.692, 1.692, -2.992], [1.692, 5.077, -2.992], [5.077, 0.0, -1.795], [5.077, 3.384, -1.795], [5.077, 6.769, -1.795], [1.692, 0.0, -1.795], [1.692, 3.384, -1.795], [1.692, 6.769, -1.795], [0.0, 6.769, -0.598], [0.0, 0.0, -0.598], [0.0, 3.384, -0.598], [3.384, 6.769, -0.598], [3.384, 0.0, -0.598], [3.384, 3.384, -0.598], [0.0, 8.461, 0.598], [0.0, 1.692, 0.598], [0.0, 5.077, 0.598], [3.384, 8.461, 0.598], [3.384, 1.692, 0.598], [3.384, 5.077, 0.598], [1.692, 5.077, 1.795], [1.692, 8.461, 1.795], [1.692, 1.692, 1.795], [5.077, 5.077, 1.795], [5.077, 8.461, 1.795], [5.077, 1.692, 1.795], [1.692, 6.769, 2.992], [1.692, 0.0, 2.992], [1.692, 3.384, 2.992], [5.077, 6.769, 2.992], [5.077, 0.0, 2.992], [5.077, 3.384, 2.992], [3.384, 3.384, 4.196], [3.384, 6.767, 4.192], [3.384, -0.002, 4.193], [-0.001, 3.384, 4.188], [-0.001, 6.768, 4.182], [-0.001, -0.003, 4.182], [3.385, 5.078, 5.398], [3.384, 8.459, 5.394], [3.385, 1.689, 5.395], [0.0, 5.08, 5.376], [-0.001, 8.46, 5.372], [0.0, 1.687, 5.375], [1.671, 8.46, 6.579], [1.673, 1.685, 6.58], [1.673, 5.078, 6.583], [5.096, 8.461, 6.581], [5.095, 5.078, 6.588], [5.096, 1.684, 6.586], [1.662, 3.38, 7.766], [5.113, 3.38, 7.776], [1.66, 6.775, 7.78], [1.659, 10.145, 7.783], [5.109, 6.778, 7.786], [5.11, 10.142, 7.79], [3.38, 3.382, 8.886], [3.379, 6.78, 8.906], [3.38, 10.135, 8.909], [0.01, 3.385, 9.044], [0.004, 6.773, 9.06], [0.004, 10.138, 9.066], [3.384, 1.688, 10.043], [3.384, 5.077, 10.043], [3.367, 8.458, 10.114], [0.002, 1.692, 10.27], [0.002, 5.075, 10.274], [0.017, 8.454, 10.324], [4.973, 1.716, 11.337], [4.972, 5.042, 11.338], [1.796, 5.092, 11.352], [1.795, 1.669, 11.351], [4.988, 8.457, 11.396], [1.786, 8.458, 11.48], [2.175, 3.381, 12.438], [4.654, 6.726, 12.503], [4.657, 0.035, 12.504], [4.7, 3.378, 12.593], [2.113, 0.05, 12.646], [2.111, 6.712, 12.646], [5.551, 0.526, 14.793], [5.542, 6.235, 14.796], [1.523, 3.378, 14.849], [1.29, 0.767, 15.013], [1.282, 5.991, 15.014], [0.669, 8.456, 15.353], [4.823, 8.461, 15.78], [3.607, 4.884, 15.76], [3.61, 1.871, 15.76], [0.207, 1.921, 16.975], [0.216, 4.82, 16.972], [2.395, 7.064, 17.149], [2.409, 9.819, 17.132], [4.79, 3.376, 17.699], [5.05, 8.453, 18.204], [4.511, 0.938, 18.214], [4.517, 5.819, 18.208], [2.203, 1.989, 18.906], [2.221, 4.737, 18.916], [0.252, 6.797, 18.901], [0.252, 10.08, 18.898], [5.618, 4.717, 20.272], [5.596, 2.024, 20.3], [3.598, 9.848, 20.272], [3.632, 7.079, 20.287], [1.144, 3.352, 21.271], [1.2, 5.911, 21.17], [1.336, 8.433, 21.097], [1.176, 0.799, 21.162], [5.643, 7.072, 22.041], [5.587, 9.813, 22.03], [3.528, 1.943, 21.972], [3.572, 4.78, 21.931], [2.21, 9.824, 23.414], [2.292, 6.972, 23.384], [0.229, 4.863, 23.378], [0.104, 1.794, 23.326]]}, "structure_relaxed_in_r2scan": {"lattice_angstrom": [[6.769, 0.0, 0.0], [0.0, 10.154, 0.0], [1.686, 3.175, 38.373]], "species": ["Pd", "Pd", "Ga", "Ga", "Ga", "Ga", "Ga", "Pd", "Ga", "Ga", "Ga", "Ga", "Pd", "Ga", "Ga", "Ga", "As", "As", "As", "As", "As", "As", "B", "B", "B", "B", "B", "B", "As", "As", "As", "As", "As", "As", "B", "B", "B", "B", "B", "B", "As", "As", "As", "As", "As", "As", "B", "B", "B", "B", "B", "B", "As", "As", "As", "As", "As", "As", "B", "B", "B", "B", "B", "B", "As", "As", "As", "As", "As", "As", "B", "B", "B", "B", "B", "B", "As", "As", "As", "As", "As", "As", "B", "B", "B", "B", "B", "B", "As", "As", "As", "As", "As", "As", "B", "B", "B", "B", "B", "B", "As", "As", "As", "As", "As", "As", "B", "B", "B", "B", "B", "B", "As", "As", "As", "As", "As", "As", "B", "B", "B", "B", "B", "B", "As", "As", "As", "As", "As", "As", "Ga", "Ga", "Ga", "Pd", "Pd", "Ga", "As", "Ga", "Ga", "Ga", "Ga", "Ga", "Ga", "Ga", "Ga", "Pd", "Pd", "Ga", "Ga", "Ga", "Ga", "Ga", "Ga", "Ga", "Ga", "Ga", "Pd", "Ga", "Pd", "Ga", "Ga", "Ga", "Ga", "Ga", "Ga", "Ga", "Ga"], "cartesian_positions_angstrom": [[2.934, 2.702, -14.287], [2.823, 7.83, -14.218], [2.374, 0.214, -14.057], [3.639, 5.231, -13.896], [0.468, 8.765, -12.988], [0.521, 1.701, -12.993], [6.13, 4.686, -12.769], [5.146, 7.007, -12.639], [4.661, 1.79, -12.446], [1.727, 6.444, -12.29], [4.437, 9.393, -12.456], [1.9, 3.787, -12.05], [6.413, 3.028, -10.915], [3.597, 7.031, -10.657], [6.626, 7.03, -10.604], [3.823, 3.204, -10.524], [6.742, 4.973, -9.145], [3.449, 5.119, -8.999], [6.74, 1.379, -9.0], [3.378, 8.851, -8.919], [6.763, 8.87, -8.937], [3.368, 1.336, -8.894], [1.675, 5.065, -7.905], [5.126, 5.084, -7.822], [1.678, 8.56, -7.757], [1.654, 1.595, -7.766], [5.081, 8.564, -7.745], [5.081, 1.584, -7.743], [1.687, 6.777, -6.664], [1.688, 3.367, -6.658], [5.096, 6.791, -6.633], [5.084, 3.363, -6.633], [1.677, 0.004, -6.47], [5.077, 0.001, -6.456], [3.376, 0.001, -5.313], [3.383, 3.376, -5.429], [3.385, 6.771, -5.434], [-0.003, -0.003, -5.3], [0.005, 3.376, -5.421], [0.01, 6.783, -5.418], [3.382, 1.708, -4.178], [3.383, 5.075, -4.219], [3.38, 8.443, -4.183], [0.003, 1.708, -4.174], [0.002, 5.077, -4.216], [0.004, 8.446, -4.17], [5.077, 8.461, -2.992], [5.077, 1.692, -2.992], [5.077, 5.077, -2.992], [1.692, 8.461, -2.992], [1.692, 1.692, -2.992], [1.692, 5.077, -2.992], [5.077, 0.0, -1.795], [5.077, 3.384, -1.795], [5.077, 6.769, -1.795], [1.692, 0.0, -1.795], [1.692, 3.384, -1.795], [1.692, 6.769, -1.795], [0.0, 6.769, -0.598], [0.0, 0.0, -0.598], [0.0, 3.384, -0.598], [3.384, 6.769, -0.598], [3.384, 0.0, -0.598], [3.384, 3.384, -0.598], [0.0, 8.461, 0.598], [0.0, 1.692, 0.598], [0.0, 5.077, 0.598], [3.384, 8.461, 0.598], [3.384, 1.692, 0.598], [3.384, 5.077, 0.598], [1.692, 5.077, 1.795], [1.692, 8.461, 1.795], [1.692, 1.692, 1.795], [5.077, 5.077, 1.795], [5.077, 8.461, 1.795], [5.077, 1.692, 1.795], [1.692, 6.769, 2.992], [1.692, 0.0, 2.992], [1.692, 3.384, 2.992], [5.077, 6.769, 2.992], [5.077, 0.0, 2.992], [5.077, 3.384, 2.992], [3.386, 3.384, 4.2], [3.385, 6.77, 4.197], [3.385, -0.001, 4.197], [-0.0, 3.384, 4.184], [0.0, 6.77, 4.179], [0.0, -0.001, 4.179], [3.387, 5.08, 5.403], [3.386, 8.461, 5.401], [3.387, 1.688, 5.404], [0.001, 5.081, 5.372], [0.001, 8.461, 5.369], [0.001, 1.687, 5.373], [1.672, 8.461, 6.581], [1.674, 1.686, 6.584], [1.673, 5.082, 6.583], [5.102, 8.461, 6.581], [5.101, 5.083, 6.588], [5.101, 1.686, 6.588], [1.669, 3.385, 7.768], [5.109, 3.384, 7.774], [1.668, 6.777, 7.784], [1.668, 10.145, 7.784], [5.107, 6.782, 7.789], [5.107, 10.14, 7.789], [3.386, 3.385, 8.891], [3.385, 6.783, 8.917], [3.386, 10.139, 8.918], [0.01, 3.384, 9.032], [0.008, 6.777, 9.055], [0.008, 10.145, 9.055], [3.394, 1.692, 10.049], [3.394, 5.079, 10.05], [3.373, 8.46, 10.123], [0.008, 1.694, 10.259], [0.006, 5.075, 10.26], [0.018, 8.461, 10.312], [4.989, 1.718, 11.345], [4.989, 5.052, 11.349], [1.797, 5.094, 11.344], [1.798, 1.675, 11.345], [4.998, 8.46, 11.407], [1.789, 8.462, 11.477], [2.165, 3.385, 12.429], [4.668, 6.724, 12.525], [4.678, 0.045, 12.517], [4.706, 3.385, 12.586], [2.113, 0.061, 12.633], [2.102, 6.709, 12.63], [5.556, 0.537, 14.834], [5.527, 6.274, 14.861], [1.544, 3.384, 14.824], [1.299, 0.77, 15.012], [1.283, 6.009, 15.01], [0.706, 8.466, 15.274], [4.732, 8.494, 15.79], [3.584, 4.864, 15.79], [3.604, 1.914, 15.785], [0.21, 1.972, 16.925], [0.198, 4.802, 16.918], [2.332, 7.076, 17.169], [2.425, 9.782, 17.093], [4.846, 3.375, 17.722], [5.1, 8.446, 18.193], [4.474, 0.917, 18.227], [4.471, 5.839, 18.206], [2.154, 2.015, 18.871], [2.167, 4.696, 18.894], [0.255, 6.763, 18.876], [0.287, 10.084, 18.845], [5.611, 4.704, 20.249], [5.561, 2.042, 20.288], [3.593, 9.795, 20.271], [3.634, 7.102, 20.284], [1.108, 3.344, 21.354], [1.18, 5.885, 21.161], [1.227, 8.419, 21.119], [1.17, 0.793, 21.156], [5.604, 7.096, 22.051], [5.549, 9.798, 22.05], [3.54, 1.935, 21.991], [3.594, 4.744, 21.924], [2.16, 9.728, 23.486], [2.314, 6.988, 23.356], [0.285, 4.922, 23.427], [0.149, 1.734, 23.383]]}}], "notes_on_the_results": {"notes": ["in cells 1, 2 and 3 the two interfaces together are rich in the semiconductor's anions, as the search could choose among a face's endings and add atoms; a real contact with fewer to draw on could have another barrier", "at hole barriers under 0.23 eV the Fermi level is inside r²SCAN's own valence band, whose holes may hold the barrier up", "the search could add or remove atoms at the chemical potentials given, as if from a reservoir, and the interface energy includes what that gained; had the two crystals been their only source, with pure elements left over, the same cells would give 0.63 J/m², or less if those elements reacted in turn"]}, "run_times": ["structure search with the learned potential PET-MAD, 3 runs (108 to 167 atoms): 406 to 902 s each on 16 vCPUs (AMD EPYC, Intel Xeon).", "r²SCAN relaxation in our DFT code, 3 runs (108 to 167 atoms): 216 to 303 s each on 16 vCPUs (AMD EPYC, Intel Xeon).", "r²SCAN single point in our DFT code (128 atoms): 760 s on 16 vCPUs (Intel Xeon).", "r²SCAN single point in our DFT code, 2 runs (108 to 167 atoms): 193 to 421 s each on 16 vCPUs (Intel Xeon)."]}